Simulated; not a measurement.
{"formula": "MoPt", "space_group": "Pmma", "property": "optical response and colour of a metal", "method": {"name": "r²SCAN", "program": "dft", "known_error": "In our tests on 21 metals, its reflectance near 633 nm missed the measured one by 4 percentage points in the median, but by 19 to 28 in copper, TiN and AuAl₂, and in an earlier test by 38 in VN."}, "notes": ["The spectrum is that of independent particles, without local fields or spin–orbit coupling. The free electrons' damping isn't calculated, but taken as 0.1 eV. The transitions between bands are smeared by 0.1 eV, and their lifetimes, which would smooth peaks and dips, are left out.", "A reflectance is a flat surface's at normal incidence, and the colour is that of its mirror reflection in daylight. They and ε are means over polarisations. The film is free-standing and has that mean ε, and the sunlight is AM1.5G. The sphere is far smaller than the wavelength, and a value for a range is a mean over photon energy. The dip is the lowest clear local minimum from 390 to 750 nm, and its place is only rough.", "The lowest plasmon is taken as the first energy at which ε₁ rises through zero with an ε₂ under 2, or under 5 if that zero is sharp. The strongest peak of energy loss can lie far higher. Over 8 eV ε₁ often grazes zero, so the plasmon can be many eV wide, and another zero could have counted. Its energy hasn't been tested against measurement."], "structure": {"cell": {"a": 4.476, "b": 2.729, "c": 4.952}, "sites": [["Mo", "2e", 0.25, 0, 0.1623], ["Pt", "2f", 0.25, 0.5, 0.6632]], "relaxed_in": "r²SCAN", "starting_structure": "a calculated one from the Materials Project"}, "values": {"unscreened_plasma_energy_of_free_electrons_eV": 5.22, "least_unscreened_plasma_energy_over_polarisations_eV": 3.62, "polarisation_of_plasmon_and_onset": "along b", "lowest_plasmon_eV": 12.81, "interband_onset_eV": null, "reflectance_percent": {"450 nm": 61, "550 nm": 57, "633 nm": 57, "650 nm": 58}, "permittivity_at_633_nm": {"ε1": 8.4, "ε2": 30}, "dip_in_reflectance": {"wavelength_nm": 550, "reflectance_percent": 57}, "interband_ε2": {"0.5 eV": 55, "0.75 eV": 49, "1 eV": 43, "1.25 eV": 43, "1.5 eV": 33, "2 eV": 30, "3 eV": 28, "5 eV": 12}, "colour_CIELAB": {"L*": 81, "a*": 1, "b*": -3, "C*": 3}, "sunlight_absorbed_by_an_opaque_piece_percent": 38, "daylight_through_a_10_nm_film_percent": 13, "width_of_hyperbolic_range_eV": 0.0, "absorption_of_a_small_sphere_in_water_um2_per_um3": {"400 to 700 nm": 7.7, "700 to 1350 nm": 3.4}, "mean_interband_ε2_from_800_to_2500_nm": 44}, "ground_state": {"method": "r²SCAN", "program": "dft", "energy_above_hull_meV_per_atom": 0, "magnetic_order": "none"}, "notes_on_the_results": {"notes": ["The free electrons' plasma energy is 5.22 eV (5.3 along a, 6.4 along b and 3.6 along c). The plasmon is given for light polarised along b, where the crystal conducts best. That polarisation's ε₁ first rises through zero at 1.89 eV, but with an ε₂ of 27 that is too damped to count as a plasmon. The lowest zero that is sharp, or has little loss, is the plasmon at 12.81 eV.", "For light polarised along b, the ε₂ of the transitions between bands is already over 1 at 0.3 eV, the lowest energy that is looked at, so no onset is given. A clear window, in which it stays under 1 just above the plasmon, is looked for only where the plasmon lies under 5 eV.", "At 633 nm, depending on the polarisation, it reflects 58% along a, 58% along b and 56% along c, a contrast of 2 points.", "The absorption of a small sphere of it in water has no strong, clear peak between 0.5 and 5 eV, but rises to 40 μm² per μm³ by 5 eV. The sphere's plasmon needs ε₁ near −3.5 and a small ε₂.", "From 0.55 eV to 1.88 eV, ε₁ is negative for one polarisation and positive for another, and that is the widest of several such stretches. But to count as hyperbolic it has to be larger in size than ε₂ in both, and no such range is 0.05 eV wide. Within that stretch it comes nearest at 1.40 eV, where ε is 2.1 + 41i along a, −17 + 38i along b and 20 + 31i along c."]}, "run_times": {"this_property": ["r²SCAN single point with independent-particle optics (4 atoms, 924 k-points, 40 empty bands): 58 min on 4 vCPUs (Intel Xeon)."]}}